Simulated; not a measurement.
{"material": "amorphous SiO₂/largely crystalline HfO₂ with an oxide layer of 50% B and 50% La", "family": "dipole layers between amorphous silica and largely crystalline hafnia", "design": {"dopant": "B", "codopant": "La", "share": 50}, "added_cations_1e14_per_cm2": {"B": 3.63, "La": 3.63}, "method": "Learned potentials made this structure. NEP89 quenched the two films, and PET-MAD relaxed them, and then, with every mass set to 25 u, melted the middle of the stack at 5000 K, held it at 3200 K for 4.5 ps, cooled it to 1400 K in 9 ps and then to 100 K, and relaxed it. r²SCAN at 500 eV (PAW, Γ point, dipole correction) then relaxed it for up to 12 steps, towards 0.12 eV/Å. Atoms tagged 0 stayed where the potentials put them, and those tagged 2 moved as one body. The undoped stacks' and crystalline oxides' values were calculated beforehand in the DFT code, with the same PAW files. A threshold shift is the vacuum step of a blank, which is the same stack with a layer of HfO₂, less this stack's.", "check_against_measurements": "This method missed its check: for six elements, differences between mean shifts were 0.32 V off, where 0.25 was allowed and predicting no change gives 0.44. That supports a large change's direction, and not its size. The other quantities are unchecked.", "limits": "There is no silicon channel, gate metal or fixed charge, and the layer was put at the interface by hand. The potentials have no explicit long-range electrostatics. PET-MAD's energies favour large dipoles more than r²SCAN's do, so it probably exaggerates differences between layers. The slab's free faces can set its gap. The melt's height is fixed by an assumed volume for each oxide, which the added thickness mostly repeats.", "note": "This is one small glass. Its step scatters from glass to glass by 0.6 to 1.2 V, depending on the layer, so only the mean of many is a prediction. A state's shares are as the DFT code divides it among the atoms, and another division would give other shares.", "zero_of_the_shifts": "The blank only adds HfO₂ to HfO₂, which should shift nothing, yet its vacuum step lies 0.26 ± 0.05 V from that of the stack with no layer, for an unknown cause. So the zero of these shifts is unsure by about that much, and those from the blank were mostly more negative than the measured ones.", "threshold_shift_of_all_cells_V": {"mean": -0.439, "standard_error": 0.071, "cells": 127, "mean_from_the_stack_with_no_layer": -0.179}, "r2SCAN": {"vacuum_step_hafnia_less_silica_eV": -0.801, "slab_gap_eV": 4.364, "highest_filled_state_shares": {"O": 0.94, "Si": 0.02, "Hf": 0.0, "La": 0.02, "B": 0.02}, "lowest_empty_state_shares": {"O": 0.41, "Si": 0.0, "Hf": 0.56, "La": 0.03, "B": 0.0}, "threshold_shift_V": -0.784, "largest_force_left_eV_per_angstrom": 0.106, "dopants": {"B": {"effective_coordination_number": 3.2, "oxygen_bond_angstrom": 1.394, "share_of_its_oxygens_on_Si": 0.33, "share_of_its_oxygens_on_Hf": 0.42}, "La": {"effective_coordination_number": 5.31, "oxygen_bond_angstrom": 2.431, "share_of_its_oxygens_on_Si": 0.41, "share_of_its_oxygens_on_Hf": 0.41}}, "Si_O_Si_bridges": 43, "oxygens_on_one_Si": 10, "O_O_bonds": 0}, "structure_from_the_learned_potentials": {"cell_angstrom": [10.5, 10.5, 29.0], "elements": "O O Si O O O O Si O O O Si O O O Si O Si Si O O O O O O O Si O Si Si O O O Si O O Si O Si O Si O O O O Si O O Si O Si O O O O Si O O Si O O Si Si O O Si Si O Si Si O O O Hf O Hf O Hf Hf Hf Hf Hf O O O O O Hf O O O O O O O Hf O Hf O Hf O Hf O O Hf O Hf O Hf O O O Hf O O O O Hf O O O O O Hf O Hf Hf O O O Hf O Hf O O O O Hf O Hf O O O O La O La O O O La O O O B B O O O O O B B La", "tags": "01110110011110011111010011011001010100000110011000001100011110110000110111122212122222121112121122212221112212111122212212121121121111112222212111111111111111111111", "positions_angstrom": [[8.967, 6.445, 8.24], [7.89, 5.04, 12.753], [0.74, 5.84, 13.58], [5.039, 6.774, 9.806], [9.405, 0.626, 8.126], [1.183, 7.062, 12.622], [9.204, 4.963, 10.37], [9.169, 3.607, 6.371], [5.308, 5.463, 5.412], [5.019, 1.271, 13.99], [6.17, 5.983, 14.421], [6.039, 7.705, 10.687], [10.474, 8.822, 13.662], [7.286, 8.563, 8.004], [1.901, 3.538, 7.653], [9.64, 1.487, 12.259], [7.344, 0.478, 9.593], [2.054, 4.369, 9.026], [8.926, 0.056, 9.546], [2.964, 9.337, 9.736], [4.008, 9.13, 7.493], [3.63, 4.725, 9.218], [6.119, 5.39, 7.845], [0.86, 5.498, 8.913], [2.027, 0.96, 10.499], [9.185, 0.874, 13.633], [3.455, 10.267, 8.488], [8.841, 2.834, 11.846], [2.444, 9.999, 11.103], [6.698, 5.622, 6.293], [3.082, 10.198, 5.331], [9.619, 0.605, 10.887], [2.336, 0.606, 7.664], [7.122, 4.671, 14.142], [7.866, 4.524, 5.946], [0.743, 2.03, 12.447], [9.377, 0.523, 6.499], [7.292, 7.122, 5.937], [1.704, 3.716, 6.05], [3.676, 7.601, 5.197], [1.979, 0.696, 6.069], [1.244, 9.206, 11.726], [4.72, 8.024, 14.571], [3.804, 6.419, 7.377], [4.608, 0.813, 9.011], [1.925, 2.302, 11.352], [5.638, 9.26, 10.433], [8.884, 2.026, 6.047], [8.414, 7.812, 8.914], [9.402, 3.874, 7.956], [4.685, 5.792, 8.568], [0.396, 0.261, 5.922], [1.676, 3.526, 10.367], [3.275, 2.43, 12.314], [2.661, 4.949, 5.487], [9.754, 5.168, 8.861], [0.123, 4.007, 5.689], [0.58, 8.252, 16.601], [4.406, 1.218, 12.468], [3.56, 10.334, 12.274], [7.559, 7.381, 10.238], [7.172, 8.71, 6.37], [9.111, 4.415, 11.884], [5.578, 1.267, 11.371], [8.358, 9.813, 6.001], [4.127, 9.036, 5.876], [3.829, 6.07, 5.794], [2.122, 2.226, 5.494], [6.125, 7.596, 13.881], [5.814, 0.318, 10.057], [5.762, 9.239, 5.704], [9.391, 8.979, 9.435], [2.072, 5.15, 14.188], [7.076, 2.537, 17.711], [0.107, 5.928, 18.167], [3.806, 9.416, 22.268], [0.305, 5.535, 23.748], [2.053, 1.58, 23.371], [0.2, 8.055, 18.593], [7.302, 4.172, 22.278], [5.547, 5.19, 19.597], [2.055, 6.832, 23.376], [9.044, 5.582, 21.796], [7.306, 7.98, 23.803], [9.042, 0.332, 21.785], [0.304, 7.978, 23.799], [3.755, 4.463, 20.168], [0.304, 4.169, 22.273], [3.782, 3.608, 15.654], [1.795, 10.279, 17.909], [7.241, 1.536, 19.51], [5.557, 8.302, 21.987], [5.873, 6.937, 18.922], [2.053, 5.581, 21.793], [6.172, 3.346, 13.931], [9.47, 5.446, 16.379], [7.302, 2.727, 23.801], [7.304, 9.418, 22.268], [9.051, 3.056, 21.984], [9.146, 5.271, 19.64], [9.053, 8.302, 21.984], [0.303, 9.417, 22.27], [7.298, 0.285, 23.742], [10.478, 1.608, 19.603], [7.411, 8.088, 18.368], [0.353, 4.376, 20.164], [9.05, 1.581, 23.37], [5.552, 3.055, 21.987], [1.86, 0.613, 19.678], [5.555, 5.584, 21.794], [5.092, 1.618, 18.238], [8.947, 7.248, 19.54], [10.495, 2.522, 17.721], [8.803, 1.42, 17.53], [3.806, 0.282, 23.741], [2.056, 3.052, 21.982], [0.304, 2.725, 23.794], [8.936, 0.33, 19.515], [5.551, 0.332, 21.783], [3.804, 7.977, 23.799], [7.321, 4.474, 20.161], [2.054, 8.302, 21.984], [8.791, 3.951, 18.019], [5.556, 6.831, 23.381], [3.728, 10.169, 20.05], [3.747, 3.027, 17.542], [5.552, 1.578, 23.371], [3.037, 1.305, 16.384], [2.081, 2.427, 18.599], [0.296, 0.285, 23.741], [5.608, 0.165, 19.547], [0.418, 3.878, 16.296], [1.996, 5.429, 19.447], [7.294, 9.494, 20.121], [1.861, 7.342, 19.436], [0.309, 9.613, 20.093], [7.301, 5.535, 23.758], [9.053, 6.832, 23.38], [3.801, 2.724, 23.8], [3.804, 4.169, 22.275], [2.051, 0.33, 21.788], [0.657, 1.198, 16.293], [3.804, 5.534, 23.75], [2.069, 9.833, 15.597], [9.234, 9.652, 15.216], [7.26, 8.585, 14.417], [3.777, 5.961, 15.632], [6.004, 9.542, 17.841], [5.926, 7.44, 12.269], [2.976, 7.92, 16.582], [4.584, 9.893, 15.946], [8.044, 4.372, 15.416], [0.011, 4.699, 12.657], [9.065, 9.404, 18.067], [1.863, 8.611, 16.273], [0.771, 8.374, 12.714], [10.219, 6.238, 14.756], [5.686, 4.074, 17.904], [6.352, 1.851, 15.863], [8.234, 6.953, 16.947], [3.041, 5.012, 17.783], [1.863, 0.431, 16.595], [5.887, 2.218, 14.643], [1.803, 2.802, 14.72]]}, "structure_after_r2SCAN": {"cell_angstrom": [10.5, 10.5, 29.0], "elements": "O O Si O O O O Si O O O Si O O O Si O Si Si O O O O O O O Si O Si Si O O O Si O O Si O Si O Si O O O O Si O O Si O Si O O O O Si O O Si O O Si Si O O Si Si O Si Si O O O Hf O Hf O Hf Hf Hf Hf Hf O O O O O Hf O O O O O O O Hf O Hf O Hf O Hf O O Hf O Hf O Hf O O O Hf O O O O Hf O O O O O Hf O Hf Hf O O O Hf O Hf O O O O Hf O Hf O O O O La O La O O O La O O O B B O O O O O B B La", "tags": "01110110011110011111010011011001010100000110011000001100011110110000110111122212122222121112121122212221112212111122212212121121121111112222212111111111111111111111", "positions_angstrom": [[8.967, 6.445, 8.24], [7.444, 4.91, 12.474], [0.259, 5.877, 13.524], [5.03, 6.773, 9.794], [9.405, 0.626, 8.126], [0.623, 6.999, 12.431], [9.144, 4.981, 10.341], [9.169, 3.607, 6.371], [5.308, 5.463, 5.412], [4.751, 1.196, 13.969], [5.872, 5.96, 14.302], [6.016, 7.719, 10.668], [9.895, 8.875, 13.247], [7.286, 8.563, 8.004], [1.901, 3.538, 7.653], [9.49, 1.529, 12.161], [7.318, 0.482, 9.581], [2.053, 4.378, 9.014], [8.892, 0.036, 9.525], [2.911, 9.326, 9.701], [4.008, 9.13, 7.493], [3.63, 4.719, 9.209], [6.119, 5.39, 7.845], [0.86, 5.498, 8.913], [1.874, 0.906, 10.444], [9.095, 1.105, 13.626], [3.455, 10.267, 8.488], [8.618, 2.767, 11.595], [2.303, 9.946, 11.05], [6.698, 5.622, 6.293], [3.082, 10.198, 5.331], [9.551, 0.512, 10.905], [2.336, 0.606, 7.664], [6.737, 4.62, 13.918], [7.866, 4.524, 5.946], [0.578, 2.097, 12.303], [9.377, 0.523, 6.499], [7.292, 7.122, 5.937], [1.704, 3.716, 6.05], [3.676, 7.601, 5.197], [1.979, 0.696, 6.069], [1.135, 9.114, 11.659], [4.355, 7.952, 14.434], [3.804, 6.419, 7.377], [4.608, 0.813, 9.011], [1.818, 2.268, 11.265], [5.601, 9.257, 10.379], [8.884, 2.026, 6.047], [8.414, 7.812, 8.914], [9.402, 3.874, 7.956], [4.685, 5.792, 8.568], [0.396, 0.261, 5.922], [1.628, 3.519, 10.314], [3.151, 2.392, 12.215], [2.661, 4.949, 5.487], [9.754, 5.168, 8.861], [0.123, 4.007, 5.689], [0.027, 8.188, 16.455], [4.249, 1.18, 12.414], [3.414, 10.293, 12.22], [7.545, 7.408, 10.24], [7.172, 8.71, 6.37], [8.8, 4.351, 11.779], [5.503, 1.215, 11.402], [8.358, 9.813, 6.001], [4.127, 9.036, 5.876], [3.829, 6.07, 5.794], [2.122, 2.226, 5.494], [5.828, 7.591, 13.86], [5.793, 0.316, 10.063], [5.762, 9.239, 5.704], [9.4, 8.973, 9.402], [1.604, 5.258, 14.168], [6.498, 2.546, 17.726], [-0.493, 5.89, 18.028], [3.148, 9.32, 22.073], [-0.353, 5.439, 23.553], [1.396, 1.483, 23.176], [-0.402, 7.993, 18.434], [6.644, 4.076, 22.083], [4.887, 5.159, 19.429], [1.397, 6.736, 23.181], [8.387, 5.486, 21.601], [6.649, 7.884, 23.607], [8.384, 0.235, 21.59], [-0.354, 7.882, 23.603], [3.11, 4.372, 19.981], [-0.354, 4.073, 22.078], [3.227, 3.546, 15.514], [1.25, 10.203, 17.732], [6.615, 1.434, 19.439], [4.899, 8.206, 21.792], [5.259, 6.904, 18.777], [1.395, 5.485, 21.597], [5.705, 3.346, 13.814], [8.953, 5.413, 16.207], [6.644, 2.631, 23.605], [6.646, 9.322, 22.073], [8.393, 2.96, 21.789], [8.485, 5.246, 19.453], [8.396, 8.206, 21.789], [-0.355, 9.321, 22.074], [6.641, 0.189, 23.547], [9.882, 1.502, 19.478], [6.798, 8.03, 18.155], [-0.323, 4.281, 19.946], [8.392, 1.485, 23.175], [4.895, 2.959, 21.791], [1.256, 0.531, 19.501], [4.898, 5.488, 21.599], [4.462, 1.591, 18.161], [8.334, 7.22, 19.373], [9.892, 2.504, 17.657], [8.2, 1.385, 17.482], [3.148, 0.186, 23.546], [1.398, 2.956, 21.786], [-0.353, 2.629, 23.598], [8.314, 0.244, 19.332], [4.894, 0.236, 21.587], [3.147, 7.88, 23.603], [6.661, 4.378, 19.937], [1.397, 8.206, 21.789], [8.185, 3.911, 17.847], [4.898, 6.735, 23.186], [3.097, 10.048, 19.886], [3.149, 2.975, 17.406], [4.894, 1.482, 23.176], [2.439, 1.256, 16.216], [1.474, 2.365, 18.463], [-0.362, 0.188, 23.546], [4.968, 0.068, 19.366], [-0.108, 3.867, 16.245], [1.349, 5.359, 19.265], [6.662, 9.39, 19.915], [1.267, 7.271, 19.261], [-0.323, 9.522, 19.905], [6.643, 5.439, 23.563], [8.395, 6.736, 23.185], [3.143, 2.628, 23.605], [3.146, 4.072, 22.08], [1.393, 0.233, 21.593], [0.058, 1.185, 16.225], [3.146, 5.438, 23.555], [1.386, 9.82, 15.399], [8.929, 9.714, 15.039], [6.872, 8.613, 14.513], [3.399, 5.883, 15.547], [5.362, 9.483, 17.637], [5.84, 7.498, 12.24], [2.431, 7.911, 16.28], [3.992, 9.838, 15.753], [7.758, 4.273, 15.086], [-0.429, 4.593, 12.763], [8.452, 9.324, 17.845], [1.284, 8.579, 16.072], [0.33, 8.349, 12.479], [9.72, 6.344, 14.656], [5.046, 4.063, 17.734], [5.908, 1.983, 15.847], [7.573, 6.717, 16.878], [2.446, 4.975, 17.621], [1.265, 0.405, 16.445], [5.486, 2.246, 14.601], [1.174, 2.841, 14.624]]}, "run_times": ["melt and quench of 2 cells with the learned potential PET-MAD, 64 runs (164 atoms): 2,577 to 6,967 s each on 4 vCPUs (AMD EPYC, Intel Xeon).", "r²SCAN relaxation, 128 runs (164 atoms): 108 to 1,309 s each on 16 vCPUs (AMD EPYC, Intel Xeon).", "HSE06 single point, 4 runs (164 atoms): 462 to 639 s each on 16 vCPUs (AMD EPYC)."]}